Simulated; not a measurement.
{"formula": "HfRh5Zn2", "space_group": "I4/mmm", "property": "relaxed structure and formation energy", "method": {"name": "r²SCAN", "program": "dft", "known_error": "On alloys and other crystals with few anions or none in our tests, it missed measured formation enthalpies by 0.05 eV per atom and volumes by 1.5% on average. Its competing phases and elements may have used any of our builds. Put on one zero, their energies agreed within 0.13 meV per atom in nine of ten, but about one magnetic run in fifty ended in another state."}, "notes": ["A learned potential took the relaxation's first steps, and DFT finished it. No distortion of lower symmetry was looked for, except any that an order of spins or orbitals brings, so the crystal may be unstable against one.", "The values with spin–orbit coupling rest on a further run, with no atom moved. All the others leave it out.", "The hull is built from a list of measured and predicted phases of these elements, in the same method. Most of those were relaxed by a learned potential and then loosely by DFT, which in a few left the potential's cell as it was.", "In our tests the cohesive energies of 22 transition metals missed by 0.4 eV per atom on average, and a compound carries its elements' errors in proportion.", "The states at the Fermi level are averaged over about 0.1 eV.", "A label such as Rh1 counts that element's sites, in the structure's order.", "The formation energy is relative to hcp Hf, fcc Rh and hcp Zn.", "Our list of phases has no other structure of this formula, so none was compared."], "values": {"formation_energy_eV_per_atom": -0.589, "energy_above_hull_meV_per_atom": 18, "cohesive_energy_eV_per_atom": 5.15, "band_gap_eV": 0.0, "states_at_fermi_level_per_eV_per_atom": 0.45, "unenhanced_sommerfeld_coefficient_mJ_per_K2_per_mol_of_atoms": 1.07, "density_g_per_cm3": 12.04, "volume_Å3_per_atom": 14.2, "magnetic_order": "none", "formation_energy_with_spin_orbit_eV_per_atom": -0.589, "band_gap_with_spin_orbit_eV": 0.0, "states_at_fermi_level_with_spin_orbit_per_eV_per_atom": 0.46, "dimensions_of_bonding": 3, "is_polar": false, "nearest_neighbours_Å": {"Rh–Zn": 2.6, "Hf–Rh": 2.74, "Rh–Rh": 2.74}, "neighbours": {"Hf": "12 Rh (8 at 2.74 and 4 at 2.85 Å) [cuboctahedron]", "Rh1": "8 Rh at 2.74 Å and 4 Hf at 2.85 Å [cuboctahedron]", "Rh2": "4 Zn at 2.60 Å, 2 Hf at 2.74 Å and 6 Rh (2 at 2.74 and 4 at 2.85 Å) [cuboctahedron]", "Zn": "8 Rh at 2.60 Å and 4 Zn at 2.85 Å [cuboctahedron]"}, "shortest_distances_of_other_pairs_Å": {"Hf–Zn": 3.5}, "lowest_mixture_of_other_formulas": [{"formula": "HfRh3", "space_group": "Pm-3m", "share_of_atoms": 0.5, "formation_energy_eV_per_atom": -0.779, "structure_is_from": "the Materials Project"}, {"formula": "RhZn", "space_group": "Pm-3m", "share_of_atoms": 0.5, "formation_energy_eV_per_atom": -0.436, "structure_is_from": "the Materials Project"}], "energy_above_that_mixture_meV_per_atom": 18}, "structure": {"cell": {"a": 4.027, "c": 14.009}, "sites": [["Hf", "2a", 0, 0, 0], ["Rh", "2b", 0, 0, 0.5], ["Rh", "8g", 0, 0.5, 0.1328], ["Zn", "4e", 0, 0, 0.2498]], "relaxed_in": "r²SCAN", "before_relaxation": {"source": "a calculated one from the Alexandria database", "space_group": "I4/mmm", "cell": {"a": 4.055, "c": 14.233}, "sites": [["Hf", "2a", 0, 0, 0], ["Rh", "2b", 0, 0, 0.5], ["Rh", "8g", 0, 0.5, 0.1319], ["Zn", "4e", 0, 0, 0.2499]]}}, "notes_on_the_results": {"notes": ["No lower state came from starting with parallel spins."]}, "run_times": {"relaxation_and_ground_state": ["The learned potential PET-MAD, first guess at the structure, which DFT may not use (8 atoms): 13 s on 4 vCPUs (Intel Xeon).", "r²SCAN single point, 5 runs (8 atoms): from 6 s (288 k-points, light settings) to 14 s (800 k-points) on 4 vCPUs (AMD EPYC), summing to 56 s.", "r²SCAN relaxation (8 atoms, 400 k-points, 5 steps): 21 s on 4 vCPUs (AMD EPYC).", "r²SCAN single point with band energies (8 atoms, 400 k-points, bands at 172 k-points): 22 s on 4 vCPUs (AMD EPYC).", "r²SCAN single point with density of states (8 atoms, 147 k-points, 1,176-point k-mesh for the density of states): 14 s on 4 vCPUs (AMD EPYC).", "r²SCAN+SOC single point with density of states (8 atoms, 147 k-points, 1,176-point k-mesh for the density of states): 17 s on 16 vCPUs (AMD EPYC).", "Together these used 13 vCPU-minutes."]}}